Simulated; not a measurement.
{"formula": "CsAu2PSe4", "space_group": "I222", "property": "orbital make-up of the electronic states", "method": {"name": "r²SCAN+rVV10, with Löwdin's projections of the states", "program": "our DFT code", "known_error": "In our tests on 61 crystals, our DFT code and VASP agreed within 0.05 eV on a centre and 1 point on a share nine times in ten, but another choice of orbitals often changes a share by 10 to 60% of itself, and typically moves a centre by 0.1 eV, or by 0.3 for an early metal's d and 0.7 for a metal's p."}, "notes": ["Our DFT code projects the states on free atoms' orbitals, made orthogonal by Löwdin's method, and our own script averages over energy, so counts and shares are approximate.", "A shell's centre is the mean energy of the middle 80% of its filled states, over all its element's atoms, and its marks are the means around their 10% and 90% points. Its count includes its share of the bonds, so a formally empty shell has one too.", "Energies are from the valence-band top, and states are counted down to −12 eV, or −17 for Cs 5p, P 3p and Se 4p. A shell may have gaps between its marks, so its centre is a mean and needn't be a level. Weight in a distant band can pull a mark far out, and the centre too.", "The shares of the highest filled and the lowest empty state are means over any states that are degenerate with them. Those within 0.3 eV can differ, since a flatter band nearby can outweigh that state.", "The rest of the states lies in shells that aren't named, such as most elements' outer s, or in no orbital, as between the atoms. Most metals' empty p shells aren't projected on, so their neighbours' counts and shares take in part of that weight.", "The empty d shell of Cs isn't projected on, so the other atoms' shares take in part of that weight.", "These states are calculated without spin–orbit coupling, which would split Au 5d, Cs 5p and Se 4p.", "The remaining notes are on the crystal's structure and ground state.", "The gap in r²SCAN+rVV10 is typically 20 to 30% too narrow, by our tests."], "values": {"filled_shells": {"Cs 5p": {"electrons_per_atom": 6.0, "centre_eV": -7.95, "lower_mark_eV": -8.0, "upper_mark_eV": -7.7}, "Au 5d": {"electrons_per_atom": 9.6, "centre_eV": -3.07, "lower_mark_eV": -4.6, "upper_mark_eV": -1.6}, "P 3p": {"electrons_per_atom": 3.0, "centre_eV": null, "lower_mark_eV": null, "upper_mark_eV": -3.1}, "Se 4p": {"electrons_per_atom": 4.5, "centre_eV": -2.81, "lower_mark_eV": -6.2, "upper_mark_eV": -0.8}}, "shares_within_0.3_eV_of_the_valence_band_top_percent": {"Se 4p": 45, "Au 5d": 28, "P 3p": 1, "the rest": 26}, "shares_within_0.3_eV_of_the_conduction_band_bottom_percent": {"Se 4p": 56, "P 3p": 4, "Au 5d": 4, "the rest": 36}, "shares_of_the_highest_filled_state_percent": {"Se 4p": 38, "Au 5d": 29, "the rest": 33}, "shares_of_the_lowest_empty_state_percent": {"Se 4p": 55, "P 3p": 7, "Au 5d": 4, "the rest": 33}}, "structure": {"cell": {"a": 6.383, "b": 8.347, "c": 8.972}, "sites": [["Cs", "2a", 0, 0, 0], ["Au", "4j", 0, 0.5, 0.1663], ["P", "2c", 0, 0, 0.5], ["Se", "8k", 0.1875, 0.165, 0.3557]], "relaxed_in": "r²SCAN+rVV10", "starting_structure": "a calculated one from the Alexandria database"}, "ground_state": {"method": "r²SCAN+rVV10", "program": "our DFT code", "energy_above_hull_meV_per_atom": 48, "magnetic_order": "none"}, "notes_on_the_results": {"notes": ["Part of P 3p lies far down, among the s bands, which pull its lower mark down to −13.5 eV, and can pull its centre too, which comes out at −6.74 eV, so neither is given as a value.", "The highest energy at which Cs 5p holds most of the states is −7.80 eV, and the next band begins 1.35 eV above that."]}, "run_times": {"this_property": ["Our DFT code, r²SCAN+rVV10 single point with density of states (8 atoms, 5×5×5 k-mesh, 11×11×11 k-mesh for the density of states): 61 s on 16 vCPUs (Intel Xeon)."]}}